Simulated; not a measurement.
{"molecule": "HfF4(C2H4)", "what": "The cross section and rate for the ionisation of (ethylene)tetrafluorohafnium by electrons, with its polarisability, in the gas", "formula": "C2H4F4Hf", "ligands": {"C2H4": "ethylene"}, "about": "Each species is calculated as one molecule in vacuum, in its lowest form found. Molecules are chosen to fill series, and some have never been made.", "series": ["The ions of MF4(C2H4), in the gas", "The ions of HfF4L (L neutral), in the gas"], "method": {"structure": "The lowest form found of the neutral, a singlet, from starts that the learned potential OrbMol-v2 proposed. It was relaxed in ωB97X-D3(BJ), in PySCF.", "cross_section": "The binary-encounter-Bethe (BEB) model of Kim and Rudd (Phys. Rev. A 50, 3954), a formula with no fitted constant, on the binding and kinetic energies of Hartree–Fock orbitals from PySCF 2.15.1. Those are in def2-TZVP. The level with the largest share (98%) of the orbital that ωB97X-D3(BJ)'s ion lacks is moved to ωB97M-V's vertical ionisation energy, as is any that lies above that, and the others keep Hartree–Fock's energies, which are often too deep. The rates depend strongly on those levels, so they're rougher than the peak. It's the total over all the ions that a collision gives, but leaves out excitation followed by autoionisation. Orbitals of like energies are listed together. Atoms beyond Ne have that basis uncontracted, and SBKJC core potentials, after Huo and Kim (Chem. Phys. Lett. 319, 576). Ionisation from those cores is left out.", "on_G₀W₀'s_levels": "The same sum, on ωB97X-D3(BJ)'s orbitals in that basis, with their binding energies from PySCF's G₀W₀ (density-fitted, by analytic continuation), and with no level moved. Each estimates a band of the photoelectron spectrum, without spin–orbit coupling, though beyond about 20 eV a real band often breaks up into satellites. Levels that DFT puts deeper than 40 eV only keep DFT's energies, and are marked so. A level's make-up is Löwdin's, in the free atoms' orbitals.", "dipole_and_polarisability": "ωB97M-V without its VV10 term, in PySCF, with all electrons in x2c-TZVPPall and diffuse functions. The polarisability is the electronic part alone, from the dipole in small static fields."}, "checks_against_measurements": ["On 1 measured peak cross section of a transition metal's compound, BEB on Hartree–Fock's levels is off by 0.30 Å² (2.0%), but that is too few to judge. BEB on G₀W₀'s levels is off by 9.7%.", "The rates, and the cross sections away from the peak, aren't checked.", "On 23 measured first photoelectron bands of transition metals' compounds (mostly closed shells), G₀W₀ is off by a mean of 0.25 eV (2.6%) and at most 0.7 eV, which passes the limit of 5% that was set beforehand. Their deeper levels aren't checked.", "On 16 measured polarisabilities (of hydrides, halides, three metallocenes and OsO4), ωB97M-V is off by a mean of 0.31 Å³ (3.6%), which passes the limit of 6% that was set beforehand, as do its trends. It had no case like this one, so this counts as unchecked."], "vertical_ionisation_energy_eV": {"ωB97M-V": 11.71, "PBE0-D3(BJ)": 11.56, "r²SCAN-D4": 11.32, "B2GP-PLYP-D3(BJ)": 11.76, "CCSD(T)": 11.96}, "Hartree–Fock_orbitals_[binding_eV,kinetic_eV,electrons]": [[12.1, 30.2, 2, "moved to the ionisation energy"], [15.0, 30.2, 2], [17.0, 65.0, 2], [17.0, 82.4, 10], [17.5, 55.1, 2], [17.9, 73.8, 4], [18.2, 78.7, 6], [18.5, 80.2, 2], [19.0, 30.6, 2], [22.9, 34.0, 2], [29.7, 40.6, 2], [41.0, 101.2, 6], [42.2, 105.1, 2], [47.8, 49.4, 6], [83.6, 33.1, 2], [307.0, 435.9, 4], [714.9, 1013.4, 8]], "BEB_cross_section_Å²": {"12 eV": 0.0261, "15 eV": 0.311, "20 eV": 1.64, "30 eV": 5.23, "50 eV": 9.0, "70 eV": 10.6, "100 eV": 11.2, "200 eV": 10.0, "500 eV": 6.48, "1000 eV": 4.09}, "its_peak": {"eV": 106, "Å²": 11.2}, "BEB_rate_coefficient_for_Maxwellian_electrons_m³_per_s": {"kT = 2 eV": {"value": 5.3e-17, "with_the_methods'_highest_and_lowest_ionisation_energies": [4.7e-17, 6.4e-17]}, "kT = 3 eV": {"value": 6.6e-16, "with_the_methods'_highest_and_lowest_ionisation_energies": [6.2e-16, 7.4e-16]}, "kT = 5 eV": {"value": 6.6e-15, "with_the_methods'_highest_and_lowest_ionisation_energies": [6.4e-15, 6.9e-15]}, "kT = 10 eV": {"value": 4.9e-14, "with_the_methods'_highest_and_lowest_ionisation_energies": [4.9e-14, 5.1e-14]}}, "on_G₀W₀'s_levels": {"G₀W₀_levels_[binding_eV,kinetic_eV,electrons,make-up]": [[11.9, 36.9, 2, "84% C 2p"], [14.2, 36.9, 2, "44% C 2p, 41% H 1s"], [14.7, 84.3, 6, "97% F 2p"], [14.9, 81.4, 6, "92% F 2p"], [15.7, 75.3, 6, "83% F 2p"], [16.0, 70.5, 4, "69% F 2p"], [16.0, 78.0, 2, "85% F 2p"], [16.2, 55.5, 2, "41% F 2p, 38% C 2p"], [17.6, 27.1, 2, "64% C 2p, 26% H 1s"], [20.8, 34.9, 2, "35% H 1s, 34% C 2s"], [25.9, 41.3, 2, "65% C 2s, 21% H 1s"], [35.9, 106.7, 8, "87% F 2s"], [43.0, 44.9, 6, "91% Hf 5p", "DFT's"], [74.8, 33.6, 2, "98% Hf 5s", "DFT's"], [280.8, 435.4, 4, "99% C 1s", "DFT's"], [673.3, 1012.9, 8, "100% F 1s", "DFT's"]], "BEB_cross_section_Å²": {"12 eV": 0.00468, "15 eV": 0.32, "20 eV": 2.65, "30 eV": 6.84, "50 eV": 11.0, "70 eV": 12.7, "100 eV": 13.2, "200 eV": 11.7, "500 eV": 7.46, "1000 eV": 4.69}, "its_peak": {"eV": 100, "Å²": 13.2}, "BEB_rate_coefficient_for_Maxwellian_electrons_m³_per_s": {"kT = 2 eV": 6.9e-17, "kT = 3 eV": 9.4e-16, "kT = 5 eV": 9.2e-15, "kT = 10 eV": 6.5e-14}, "agreement": "Its first level, at 11.94 eV, is 2% above ωB97M-V's vertical ionisation energy. Its peak is 18% above that on Hartree–Fock's levels, and its rate at kT = 3 eV is 42% above theirs."}, "in_ωB97M-V": {"dipole_moment_D": 3.32, "mean_polarisability_Å³": 8.99}, "atoms_in_ωB97X-D3(BJ)_Å": "Hf 0.000 0.000 0.000; F 1.700 0.023 -0.856; F -0.704 -1.678 -0.608; F -0.821 1.564 -0.747; F 0.516 0.105 1.847; C -2.513 0.625 1.395; C -2.441 -0.702 1.487; H -3.131 1.112 0.648; H -1.971 1.268 2.081; H -2.995 -1.352 0.820; H -1.835 -1.181 2.252", "run_times": ["ωB97X-D3(BJ) relaxations of a neutral species, with its vibrations, and its single points in four functionals and with spin–orbit coupling, and its ions at that structure, its Hartree–Fock orbitals and its dipole in small fields, in PySCF (11 atoms): 944 s on 8 vCPUs (AMD EPYC).", "ωB97X-D3(BJ) single points of a neutral and its cation, with the neutral's Hartree–Fock orbitals and G0W0 levels, in PySCF (11 atoms): 63 s on 8 vCPUs (AMD EPYC)."]}